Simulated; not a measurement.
{"formula": "Li3Pt2P", "space_group": "I4_1/amd", "property": "band gap", "method": {"name": "HSE06, without phonons or spin–orbit coupling, but for the values that name the coupling", "program": "dft", "known_error": "In our tests HSE06 closed several narrow gaps, of up to 0.3 eV, and an optical one of 0.75 eV. A zero can also be false where the real crystal has a lower symmetry."}, "values": {"band_gap_eV": 0.0, "band_gap_with_spin_orbit_eV": 0.0}, "structure": {"origin_choice": 2, "cell": {"a": 3.874, "c": 20.249}, "sites": [["Li", "4a", 0, 0.75, 0.125], ["Li", "8e", 0, 0.25, 0.0424], ["Pt", "8e", 0, 0.25, 0.2017], ["P", "4b", 0, 0.25, 0.375]], "relaxed_in": "r²SCAN", "starting_structure": "a guess, made by putting other elements into another crystal's structure, and relaxing or resizing it with learned potentials"}, "ground_state": {"method": "r²SCAN", "program": "dft", "energy_above_hull_meV_per_atom": 0, "band_gap_eV": 0.0, "band_gap_with_spin_orbit_eV": 0.0, "magnetic_order": "none"}, "notes_on_the_results": {"notes": ["When HSE06 is made self-consistent with spin–orbit coupling, there is still no gap."]}, "run_times": {"this_property": ["HSE06 single point with band energies (12 atoms, 147 k-points, bands at 7 k-points): 25 s on 16 vCPUs (Intel Xeon).", "r²SCAN+SOC single point with band energies (12 atoms, 243 k-points, with a search for the band edges over many further k-points): 19 s on 16 vCPUs (Intel Xeon).", "HSE06+SOC single point with band energies (12 atoms, 147 k-points, bands at 4 k-points): 2.6 min on 32 vCPUs (Intel Xeon).", "Together these used 95 vCPU-minutes."]}}